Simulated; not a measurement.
{"formula": "CuZn2F6", "space_group": "P4_2/mnm", "property": "electronic permittivity and Born charges", "method": {"name": "HSE06 perturbation theory, with the ions held, on the structure from r²SCAN, in its magnetic order and averaged over that order's domains", "program": "dft", "known_error": "In our tests of HSE06 on 15 magnetic insulators, beside four in which it gave no value or didn't finish, the electronic permittivity was typically 6% from the measured one, and no crystal's mean error was much over 10%, except in two compounds of Eu, whose values were 20 and 51% too high."}, "notes": ["The indices and the reflectance, at normal incidence, hold well below the gap and above the vibrations, and the polarisability is by Clausius and Mossotti's relation. A single permittivity is a mean over directions, and the single index and the reflectance follow from the mean electronic permittivity. The principal indices are listed lowest first, and the birefringence is their spread.", "Tensors have x along a and y in the plane of a and b, and a Born tensor is that of the atom at its site's listed position, with a row for each direction of the field. An element's sites are numbered in the structure's order.", "The structure's stability wasn't tested in HSE06.", "The remaining notes are on the crystal's structure and ground state.", "r²SCAN can choose the wrong magnetic order, or give one to a crystal that really has none."], "caution": "Some of these results are doubtful; see the notes after them.", "values": {"electronic_permittivity": 2.38, "refractive_index": 1.54, "principal_refractive_indices": [1.539, 1.539, 1.551], "birefringence": 0.012, "reflectance_below_the_gap": 0.046, "electronic_polarisability_Å3_per_formula_unit": 7.7, "electronic_permittivity_tensor": [[2.37, 0, 0], [0, 2.37, 0], [0, 0, 2.4]], "born_charges_e": [{"site": "Cu", "mean": 2.22, "tensor": [[2.22, 0.25, 0], [0.25, 2.22, 0], [0, 0, 2.24]]}, {"site": "Zn", "mean": 2.32, "tensor": [[2.28, 0.12, 0], [0.12, 2.28, 0], [0, 0, 2.4]]}, {"site": "F1", "mean": -1.15, "tensor": [[-1.17, -0.5, 0], [-0.5, -1.17, 0], [0, 0, -1.11]]}, {"site": "F2", "mean": -1.14, "tensor": [[-1.11, -0.4, 0], [-0.4, -1.11, 0], [0, 0, -1.2]]}]}, "structure": {"cell": {"a": 4.616, "c": 9.605}, "sites": [["Cu", "2a", 0, 0, 0], ["Zn", "4e", 0, 0, 0.3324], ["F", "4f", 0.2939, 0.2939, 0], ["F", "8j", 0.3005, 0.3005, 0.3315]], "relaxed_in": "r²SCAN", "starting_structure": "a calculated one from the Alexandria database"}, "ground_state": {"method": "r²SCAN", "program": "dft", "energy_above_hull_meV_per_atom": 20, "magnetic_order": "antiferromagnetic"}, "notes_on_the_results": {"notes": ["Where the gap without exact exchange is narrow or closed, as it is here, HSE06's electronic permittivity can be far off.", "The remaining notes are on the crystal's structure and ground state.", "Without a U, the gap in r²SCAN of a compound with moments on an open d shell can be several times too narrow."]}, "run_times": {"this_property": ["HSE06 single point (36 atoms, 24 k-points, spin-polarised): 5.1 min on 16 vCPUs (Intel Xeon).", "HSE06 DFPT permittivity and Born charges with their ground state (36 atoms, 24 k-points, further k-points of its own for the field's response, spin-polarised): 5.4 min on 32 vCPUs (AMD EPYC).", "Together these used 4.2 vCPU-hours."]}}